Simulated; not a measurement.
{"film": "amorphous ZnSnO₃", "guest": "Ga", "method": "Plane-wave PAW DFT in our DFT code, at Γ, in fixed periodic cells with one added atom of the guest. Many starts were proposed by a learned potential, and r²SCAN found every structure here, with a cutoff of 330 eV, coarse grids and a held total spin. Energies are single points at those structures, with a free spin and the program's search for lower electronic states, in r²SCAN, r²SCAN+rVV10 and PBEsol at 570 eV, and in HSE06 and DD-PBE0 at 510 eV. (The cutoffs are smooth, and the program's warnings quote their upper ends, 10% higher.) Another method may prefer another site, spin or path than r²SCAN's. DD-PBE0 is PBE0 with 1/ε∞ of exact exchange, here 0.24. A full shell with a wide gap was tested for a magnetic state only in r²SCAN. There is no spin–orbit coupling, and no thermal or zero-point term. A cell's highest filled and lowest empty Kohn–Sham levels are given where they lie at the guest, shifted for its images, which can put them outside the gap.", "cells": "The film is modelled by 6 periodic cells, with no surface, which were chosen from 8 for a low energy and a wide gap. First the learned potential PET-MAD-S 1.6 quenched them from the melt at a median rate of about 60 K/ps, with springs to keep hot anions from pairing. r²SCAN, in an earlier build of our DFT code, then aged each by keeping whichever of over 100 local disturbances lowered it, and r²SCAN+rVV10 relaxed it to zero stress. This record uses 2 of them.", "check_against_measurements": "We found no measured energy of solution or charge level to check these against. Ten ions' bonds in silica, two silicate glasses and As₂Se₃ were a mean of 3.7% from those in X-ray absorption, and mostly too long, which missed our mark of 3%. The measured ions have compensating charges nearby, which these lack, and six are in a glass of another composition.", "known_errors": "Cells scatter by a median 0.14 eV, and in 10 trials another seed's first search moved the stablest energy by a mean of 0.15 eV (each about 6% of a typical one), and at worst by 0.65 eV. In cells four times as large, 9 energies at charge +1 moved by a mean of 0.02 eV (about 1%), 16 at +2 by 0.10 eV (2%), and 10 at higher charges by 0.25 eV (5%), and at worst by 0.53 eV. About a tenth of charged sites have a potential that is centred away from the guest, and can be further off. VASP's r²SCAN, at the same structures, differed from 21 energies of solution by a mean of 0.04 eV (1.5%). A search twice as hard found a site over 0.1 eV lower for 16 of 81 charges, and ended that much higher for 3. Real films have rarer and deeper sites, and other defects, than a few small cells do, and their density may differ.", "film_alone": {"atoms_in_a_cell": {"O": 63, "Sn": 21, "Zn": 21}, "density_g_per_cm3": 6.42, "r²SCAN_permittivity_at_Γ_as_a_median_of_three_cells": {"static": 15.03, "optical": 4.12}, "gap_at_Γ_eV": {"r²SCAN": 1.27, "r²SCAN+rVV10": 1.23, "PBEsol": 0.72, "HSE06": 2.41, "DD-PBE0": 3.04}}, "definitions": "An energy of solution is that of moving one atom from its own crystal (orthorhombic (α) Ga, relaxed in each semilocal method on a dense mesh), or from the vacuum, to the lowest site found in a cell. Any electrons go to or from the middle of that method's gap. A real contact sets another Fermi level, and each eV higher adds the charge × 1 eV, so a negative energy needn't mean that the metal dissolves. A charge is the whole cell's, and needn't be the guest's oxidation state. Its images are corrected by Kumagai and Oba's scheme. Charges from 0 to +3 were tried. A learned potential relaxed over 100 starts in a cell, in its voids and its bonds, and at each charge r²SCAN relaxed the lowest few and some others. In cell 1 r²SCAN also started from low sites found there for Rh, Ir and Co. In cell 2 r²SCAN also started from low sites found there for Co and Ir. The guest replaces no atom, so a slow reaction with the film could end lower. A charge has values only if r²SCAN leaves no loose electron, hole or spin in the film in at least half of the cells, though the film's own bonds may take up or give a pair of electrons. A level under 0 or over the gap lies in a band. Two of the film's atoms count as bonded up to 0.33 Å over their covalent radii's sum, unless both are Si, Ge, B or P and they share two or more N, O or C neighbours. A bond is listed as broken or made only if their distance also changes by over 0.5 Å, and a metal's contacts with metals, Si or Ge aren't listed.", "stablest_charge_at_mid-gap": {"r²SCAN": "+3", "r²SCAN+rVV10": "+3", "PBEsol": "+3", "HSE06": "+3", "DD-PBE0": "+3"}, "its_mean_energy_of_solution_eV": {"from_its_crystal": {"r²SCAN": -4.01, "r²SCAN+rVV10": -4.25, "PBEsol": -4.23}, "from_the_free_atom": {"r²SCAN": -6.85, "r²SCAN+rVV10": -7.28, "PBEsol": -7.3, "HSE06": -7.45, "DD-PBE0": -7.49}}, "references'_moments_μB": {"the_free_atom": 1.0}, "methods_agree_on": {"the_sign_from_its_crystal": true, "the_sign_from_the_free_atom": true}, "by_charge": {"+3": {"mean_from_its_crystal_eV": {"r²SCAN": -4.01, "r²SCAN+rVV10": -4.25, "PBEsol": -4.23}, "mean_from_the_free_atom_eV": {"r²SCAN": -6.85, "r²SCAN+rVV10": -7.28, "PBEsol": -7.3, "HSE06": -7.45, "DD-PBE0": -7.49}, "r²SCAN_lowest_sites": {"cell 1": {"from_its_crystal_eV": -3.95, "charge_correction_in_that_eV": 0.8, "film's_bonds_changed": {"broken": {"Zn–O": 5}, "made": {"Zn–O": 5}}, "neighbours_Å": "O 1.84, O 1.89, O 1.89, O 1.90, O 2.30", "guest's_Bader_charge_e": 2.01, "cell's_moment_μB": 0, "atoms_within_3.6_Å_of_the_guest_xyz": "O -1.73 0.13 -0.60; O 0.86 1.50 -0.77; O 1.16 -0.40 1.44; O 0.77 -1.44 -0.98; O -1.31 -0.89 1.67; Zn -2.51 -1.56 0.29; O -1.07 2.06 2.02; Sn 0.20 -1.86 2.49; O 0.21 -0.29 -3.27; Sn -0.32 -2.08 -2.59; Zn 0.35 2.27 -2.43; O -1.79 -2.53 -1.32; Zn 2.20 -0.20 -2.65; Zn 2.03 -2.77 -0.35; Sn 2.70 2.16 -0.28; O 2.09 2.34 1.67"}, "cell 2": {"from_its_crystal_eV": -4.08, "charge_correction_in_that_eV": 0.95, "film's_bonds_changed": {"broken": {"Zn–O": 7}, "made": {"Zn–O": 5, "Sn–O": 1}}, "neighbours_Å": "O 1.88, O 1.89, O 1.90, O 1.91, O 2.08", "guest's_Bader_charge_e": 1.95, "cell's_moment_μB": 0, "atoms_within_3.6_Å_of_the_guest_xyz": "O -0.70 -1.07 -1.37; O 1.81 -0.36 -0.40; O 0.32 -0.91 1.64; O 0.16 1.90 -0.10; O -1.93 0.57 0.54; Zn 2.27 -0.01 1.49; Zn -2.65 -1.09 -0.07; Zn 0.89 -2.20 -1.75; O 0.53 1.19 -2.67; Sn -1.87 2.29 -0.57; Zn 2.38 0.91 -1.69; Zn 0.02 -2.93 1.31; Sn 0.37 2.82 1.75; O -2.31 1.06 -2.20; Sn -0.99 -0.06 -3.23; O -1.91 -2.60 1.06; O -0.38 1.46 3.12; Sn -0.56 -0.48 3.44"}}}}, "charges_with_no_value": {"0": "In r²SCAN an electron lies in the film, away from the guest, in most or all of the cells.", "+1": "In r²SCAN an electron lies in the film, away from the guest, in most or all of the cells.", "+2": "In r²SCAN an electron lies in the film, away from the guest, in most or all of the cells."}, "run_times": ["the guest's starting places, by geometry alone, 2 runs: 6 s each on 4 vCPUs (AMD EPYC 9755).", "relaxations with a learned potential, and not DFT, 16 runs (106 atoms): 5 to 24 s each on one shared H100.", "relaxations at each charge, in r²SCAN at the searches' cutoff, in our DFT code, 2 runs (106 atoms): 36 to 40 s each on one H100.", "relaxations at each charge, in r²SCAN at the searches' cutoff, in our DFT code, 4 runs (106 atoms): 2 to 212 s each on 4 vCPUs (AMD EPYC 9755).", "relaxations of the film with the guest taken out, in r²SCAN at the searches' cutoff, in our DFT code, 3 runs (105 atoms): 317 to 574 s each on 4 vCPUs (AMD EPYC 9755).", "single points in r²SCAN, with the search for lower states, in our DFT code, 3 runs (105 atoms): 55 to 125 s each on 8 vCPUs (AMD EPYC 9755).", "single points in r²SCAN, then r²SCAN+rVV10, then PBEsol, with the search for lower states, in our DFT code, 4 runs (105 to 106 atoms): 123 to 249 s each on 8 vCPUs (AMD EPYC, AMD EPYC 9755).", "single points in HSE06, then DD-PBE0, with the search for lower states, in our DFT code, 2 runs (105 atoms): 32 to 37 s each on one H200.", "single points in HSE06, then DD-PBE0, with the search for lower states, in our DFT code, 2 runs (106 atoms): 31 to 35 s each on one H100.", "the free atom in r²SCAN, in our DFT code (1 atoms): 166 s on 8 vCPUs (AMD EPYC).", "the free atom in r²SCAN+rVV10, in our DFT code (1 atoms): 173 s on 8 vCPUs (AMD EPYC).", "the free atom in PBEsol, in our DFT code (1 atoms): 154 s on 8 vCPUs (AMD EPYC).", "the free atom in HSE06, in our DFT code (1 atoms): 164 s on 8 vCPUs (AMD EPYC).", "the free atom in DD-PBE0, in our DFT code (1 atoms): 156 s on 8 vCPUs (AMD EPYC).", "the guest's own crystal, relaxed in r²SCAN, in our DFT code (4 atoms): 36 s on 8 vCPUs (AMD EPYC).", "the guest's own crystal, relaxed in r²SCAN+rVV10, in our DFT code (4 atoms): 31 s on 8 vCPUs (AMD EPYC).", "the guest's own crystal, relaxed in PBEsol, in our DFT code (4 atoms): 22 s on 8 vCPUs (AMD EPYC)."]}